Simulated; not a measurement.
{"material": "amorphous SiO₂/largely crystalline HfO₂ with an oxide layer of 50% Ga and 50% Zr", "family": "dipole layers between amorphous silica and largely crystalline hafnia", "design": {"dopant": "Zr", "codopant": "Ga", "share": 50}, "added_cations_1e14_per_cm2": {"Ga": 3.63, "Zr": 3.63}, "method": "Learned potentials made this structure. NEP89 quenched the two films, and PET-MAD relaxed them, and then, with every mass set to 25 u, melted the middle of the stack at 5000 K, held it at 3200 K for 4.5 ps, cooled it to 1400 K in 9 ps and then to 100 K, and relaxed it. r²SCAN at 500 eV (PAW, Γ point, dipole correction) then relaxed it for up to 12 steps, towards 0.12 eV/Å. Atoms tagged 0 stayed where the potentials put them, and those tagged 2 moved as one body. The undoped stacks' and crystalline oxides' values were calculated beforehand in the DFT code, with the same PAW files. A threshold shift is the vacuum step of a blank, which is the same stack with a layer of HfO₂, less this stack's.", "check_against_measurements": "This method missed its check: for six elements, differences between mean shifts were 0.32 V off, where 0.25 was allowed and predicting no change gives 0.44. That supports a large change's direction, and not its size. The other quantities are unchecked. No measured shift was compared for Ga. No measured shift was compared for Zr.", "limits": "There is no silicon channel, gate metal or fixed charge, and the layer was put at the interface by hand. The potentials have no explicit long-range electrostatics. PET-MAD's energies favour large dipoles more than r²SCAN's do, so it probably exaggerates differences between layers. The slab's free faces can set its gap. The melt's height is fixed by an assumed volume for each oxide, which the added thickness mostly repeats.", "note": "This is one small glass. Its step scatters from glass to glass by 0.6 to 1.2 V, depending on the layer, so only the mean of many is a prediction. A state's shares are as the DFT code divides it among the atoms, and another division would give other shares.", "zero_of_the_shifts": "The blank only adds HfO₂ to HfO₂, which should shift nothing, yet its vacuum step lies 0.26 ± 0.05 V from that of the stack with no layer, for an unknown cause. So the zero of these shifts is unsure by about that much, and those from the blank were mostly more negative than the measured ones.", "threshold_shift_of_all_cells_V": {"mean": 0.006, "standard_error": 0.062, "cells": 125, "mean_from_the_stack_with_no_layer": 0.278}, "r2SCAN": {"vacuum_step_hafnia_less_silica_eV": -1.372, "slab_gap_eV": 4.347, "highest_filled_state_shares": {"O": 0.95, "Si": 0.0, "Hf": 0.03, "Zr": 0.01, "Ga": 0.0}, "lowest_empty_state_shares": {"O": 0.4, "Si": 0.01, "Hf": 0.51, "Zr": 0.07, "Ga": 0.01}, "threshold_shift_V": -0.457, "largest_force_left_eV_per_angstrom": 0.073, "dopants": {"Ga": {"effective_coordination_number": 4.03, "oxygen_bond_angstrom": 1.864, "share_of_its_oxygens_on_Si": 0.07, "share_of_its_oxygens_on_Hf": 0.79}, "Zr": {"effective_coordination_number": 4.51, "oxygen_bond_angstrom": 2.023, "share_of_its_oxygens_on_Si": 0.44, "share_of_its_oxygens_on_Hf": 0.38}}, "Si_O_Si_bridges": 43, "oxygens_on_one_Si": 10, "O_O_bonds": 0}, "structure_from_the_learned_potentials": {"cell_angstrom": [10.5, 10.5, 29.0], "elements": "O O Si O O Si O O O O Si Si O Si O O Si Si Si O Si O O O Si Si O O O O Si Si O O O O Si O O O O O Si O Si Si O Si O O O O Si O O O O O O O O Si O Si Si Si O O Si O O O O O Hf O O O O O O Hf Hf Hf Hf O Hf Hf O O O O O O O Hf O Hf O O O O O O Hf O Hf Hf O O Hf O Hf O O O O O Hf Hf Hf O O Hf O O O Hf O O O Hf Hf O O Hf O O O O Hf Hf O O Zr O O Zr O O O O Ga O Ga Zr Ga Ga Zr O O O O O O O", "tags": "1001110011011110011100101001010001101000000101000011000101100111111101012112212121111221111122222121122112221122212211111111222211122122121122221111111111111111111111", "positions_angstrom": [[0.258, 3.936, 11.454], [4.109, 6.675, 7.451], [1.584, 4.051, 7.974], [9.13, 9.582, 12.172], [6.62, 6.041, 11.302], [1.642, 4.601, 11.075], [2.352, 7.379, 5.697], [8.678, 5.124, 7.591], [3.42, 2.211, 9.985], [8.788, 3.397, 9.697], [1.629, 8.667, 6.418], [7.934, 5.982, 12.233], [9.097, 6.946, 11.658], [1.681, 8.927, 9.615], [8.631, 9.115, 17.728], [1.655, 8.47, 8.044], [7.398, 9.168, 8.507], [3.074, 6.956, 11.33], [7.656, 9.751, 11.545], [0.28, 9.39, 16.151], [3.836, 0.393, 6.276], [2.869, 3.189, 7.506], [3.637, 7.292, 12.779], [0.127, 3.354, 7.81], [7.944, 9.472, 16.29], [7.943, 5.652, 6.227], [7.91, 9.407, 5.407], [0.402, 8.594, 10.57], [6.96, 10.434, 7.587], [2.926, 8.217, 10.352], [5.672, 6.67, 7.87], [6.789, 10.482, 5.966], [5.194, 10.15, 5.726], [2.089, 0.002, 9.6], [4.749, 10.085, 13.239], [5.534, 3.272, 6.632], [10.055, 8.252, 11.94], [0.074, 8.82, 5.93], [6.182, 8.06, 8.566], [6.534, 6.389, 6.539], [7.602, 4.289, 5.354], [2.514, 9.981, 6.024], [3.943, 3.288, 6.276], [4.646, 0.058, 10.508], [9.007, 8.393, 6.133], [5.18, 0.52, 11.999], [3.984, 0.674, 7.881], [2.973, 6.073, 6.445], [8.116, 2.613, 7.257], [3.692, 1.853, 5.522], [9.234, 2.106, 12.198], [1.82, 4.425, 9.506], [9.042, 3.619, 8.105], [3.614, 4.779, 5.622], [7.008, 1.477, 5.322], [4.121, 6.019, 10.545], [8.846, 6.849, 5.58], [1.661, 6.168, 11.456], [8.41, 4.421, 12.175], [8.65, 8.45, 7.731], [5.913, 5.393, 8.838], [3.552, 0.697, 9.449], [6.814, 0.592, 11.947], [9.264, 3.376, 11.231], [4.026, 2.981, 11.27], [5.536, 5.299, 10.393], [6.757, 8.524, 12.075], [5.367, 3.766, 10.821], [7.038, 2.917, 6.091], [7.819, 9.691, 9.94], [1.665, 5.462, 7.196], [4.551, 1.954, 12.391], [0.475, 6.021, 23.672], [1.488, 2.447, 19.625], [2.577, 4.16, 19.53], [8.115, 7.762, 21.663], [5.395, 0.767, 21.858], [7.102, 1.589, 17.746], [8.16, 2.511, 23.618], [1.146, 4.034, 17.567], [0.47, 2.521, 23.677], [5.197, 9.311, 18.224], [2.484, 7.681, 19.587], [0.005, 5.812, 18.021], [5.259, 5.996, 18.418], [0.468, 9.524, 23.679], [6.868, 4.262, 23.245], [7.887, 7.851, 19.477], [6.702, 9.636, 19.52], [5.103, 2.56, 16.282], [6.732, 2.441, 19.993], [3.916, 4.231, 18.001], [8.115, 4.26, 21.66], [8.16, 9.508, 23.624], [5.394, 4.267, 21.855], [1.617, 7.772, 23.25], [0.145, 0.769, 21.861], [2.755, 0.679, 19.489], [2.865, 7.778, 21.663], [3.981, 2.52, 20.007], [9.734, 1.081, 17.961], [8.115, 0.759, 21.665], [5.394, 7.77, 21.857], [9.256, 2.486, 20.062], [5.35, 2.556, 18.478], [0.143, 7.772, 21.863], [4.279, 2.518, 22.144], [6.866, 7.763, 23.248], [6.541, 7.555, 17.81], [5.459, 5.51, 16.291], [1.615, 0.772, 23.253], [8.164, 6.006, 23.618], [9.531, 2.516, 22.147], [6.43, 4.287, 18.251], [5.718, 2.515, 23.672], [2.911, 9.523, 23.623], [4.018, 9.418, 19.969], [1.672, 0.407, 17.836], [7.865, 4.309, 19.617], [0.208, 9.642, 18.418], [6.717, 1.522, 15.841], [1.539, 9.527, 19.957], [1.451, 5.796, 19.599], [8.024, 0.868, 19.51], [2.866, 4.27, 21.659], [2.916, 6.022, 23.613], [2.913, 2.525, 23.621], [9.533, 6.016, 22.146], [8.28, 8.33, 15.206], [9.256, 4.133, 18.19], [3.951, 5.964, 20.015], [9.529, 9.519, 22.15], [6.864, 0.762, 23.25], [6.712, 6.16, 19.875], [5.722, 6.016, 23.669], [4.283, 6.019, 22.141], [9.224, 6.219, 19.757], [0.145, 4.267, 21.861], [1.103, 6.32, 16.232], [9.278, 9.579, 20.021], [1.62, 4.27, 23.247], [4.278, 9.519, 22.148], [5.718, 9.515, 23.676], [2.866, 0.776, 21.666], [10.355, 7.592, 15.299], [0.258, 2.136, 15.187], [0.271, 7.964, 13.373], [7.103, 6.548, 15.695], [6.369, 9.944, 16.452], [10.319, 4.744, 14.497], [2.857, 3.894, 11.874], [7.475, 6.173, 13.771], [10.348, 0.692, 16.101], [0.76, 7.752, 18.346], [1.256, 4.499, 15.628], [9.416, 3.066, 14.018], [4.231, 4.171, 16.053], [10.485, 2.713, 18.54], [5.283, 8.193, 13.342], [7.703, 2.946, 14.966], [4.425, 0.687, 18.179], [8.517, 0.362, 15.606], [5.66, 7.806, 15.161], [9.032, 6.448, 16.654], [3.909, 7.691, 18.082], [2.864, 4.153, 14.975]]}, "structure_after_r2SCAN": {"cell_angstrom": [10.5, 10.5, 29.0], "elements": "O O Si O O Si O O O O Si Si O Si O O Si Si Si O Si O O O Si Si O O O O Si Si O O O O Si O O O O O Si O Si Si O Si O O O O Si O O O O O O O O Si O Si Si Si O O Si O O O O O Hf O O O O O O Hf Hf Hf Hf O Hf Hf O O O O O O O Hf O Hf O O O O O O Hf O Hf Hf O O Hf O Hf O O O O O Hf Hf Hf O O Hf O O O Hf O O O Hf Hf O O Hf O O O O Hf Hf O O Zr O O Zr O O O O Ga O Ga Zr Ga Ga Zr O O O O O O O", "tags": "1001110011011110011100101001010001101000000101000011000101100111111101012112212121111221111122222121122112221122212211111111222211122122121122221111111111111111111111", "positions_angstrom": [[0.231, 3.909, 11.57], [4.109, 6.675, 7.451], [1.584, 4.051, 7.974], [9.146, 9.662, 12.145], [6.538, 6.116, 11.293], [1.612, 4.57, 11.102], [2.352, 7.379, 5.697], [8.678, 5.124, 7.591], [3.455, 2.221, 9.962], [8.788, 3.424, 9.696], [1.629, 8.667, 6.418], [7.897, 6.098, 12.17], [9.078, 7.038, 11.599], [1.684, 8.942, 9.608], [8.973, 9.291, 17.639], [1.655, 8.47, 8.044], [7.398, 9.168, 8.507], [3.066, 6.924, 11.346], [7.665, 9.799, 11.525], [0.601, 9.529, 16.049], [3.836, 0.393, 6.276], [2.869, 3.189, 7.506], [3.723, 7.16, 12.779], [0.127, 3.354, 7.81], [8.29, 9.676, 16.202], [7.943, 5.652, 6.227], [7.91, 9.407, 5.407], [0.35, 8.635, 10.473], [6.96, 10.434, 7.587], [2.873, 8.23, 10.432], [5.672, 6.67, 7.87], [6.789, 10.482, 5.966], [5.194, 10.15, 5.726], [2.096, 0.014, 9.599], [4.682, 9.927, 13.107], [5.534, 3.272, 6.632], [10.055, 8.33, 11.868], [0.074, 8.82, 5.93], [6.182, 8.06, 8.566], [6.534, 6.389, 6.539], [7.602, 4.289, 5.354], [2.514, 9.981, 6.024], [3.943, 3.288, 6.276], [4.665, 0.036, 10.448], [9.007, 8.393, 6.133], [5.147, 0.451, 11.965], [3.984, 0.674, 7.881], [2.973, 6.073, 6.445], [8.116, 2.613, 7.257], [3.692, 1.853, 5.522], [9.146, 2.177, 12.23], [1.739, 4.383, 9.529], [9.042, 3.619, 8.105], [3.614, 4.779, 5.622], [7.008, 1.477, 5.322], [4.051, 6.0, 10.461], [8.846, 6.849, 5.58], [1.651, 6.136, 11.472], [8.394, 4.553, 12.112], [8.65, 8.45, 7.731], [5.913, 5.393, 8.838], [3.559, 0.702, 9.439], [6.78, 0.599, 11.948], [9.194, 3.424, 11.244], [4.023, 2.954, 11.284], [5.489, 5.312, 10.385], [6.798, 8.55, 12.036], [5.348, 3.796, 10.888], [7.038, 2.917, 6.091], [7.832, 9.729, 9.921], [1.665, 5.462, 7.196], [4.51, 1.88, 12.374], [0.793, 6.21, 23.596], [1.815, 2.63, 19.502], [2.905, 4.339, 19.468], [8.434, 7.951, 21.588], [5.713, 0.956, 21.783], [7.484, 1.807, 17.699], [8.478, 2.699, 23.542], [1.445, 4.22, 17.417], [0.788, 2.71, 23.602], [5.531, 9.511, 18.121], [2.81, 7.874, 19.51], [0.332, 6.0, 17.913], [5.572, 6.187, 18.364], [0.786, 9.712, 23.603], [7.186, 4.45, 23.169], [8.214, 8.042, 19.399], [7.028, 9.826, 19.42], [5.493, 2.752, 16.206], [7.057, 2.624, 19.936], [4.235, 4.396, 17.93], [8.434, 4.448, 21.584], [8.478, 9.696, 23.548], [5.713, 4.456, 21.779], [1.936, 7.961, 23.174], [0.463, 0.958, 21.786], [3.085, 0.861, 19.391], [3.184, 7.967, 21.587], [4.311, 2.71, 19.939], [10.102, 1.266, 17.835], [8.434, 0.947, 21.59], [5.713, 7.959, 21.781], [9.6, 2.662, 19.974], [5.693, 2.739, 18.417], [0.461, 7.96, 21.787], [4.598, 2.706, 22.069], [7.184, 7.951, 23.172], [6.866, 7.739, 17.734], [5.747, 5.702, 16.253], [1.934, 0.96, 23.177], [8.483, 6.195, 23.543], [9.849, 2.705, 22.071], [6.751, 4.481, 18.199], [6.037, 2.704, 23.596], [3.229, 9.712, 23.547], [4.342, 9.607, 19.881], [2.029, 0.55, 17.727], [8.19, 4.509, 19.545], [0.541, 9.812, 18.33], [7.152, 1.769, 15.792], [1.857, 9.726, 19.878], [1.775, 5.964, 19.492], [8.361, 1.06, 19.443], [3.184, 4.458, 21.583], [3.234, 6.211, 23.538], [3.231, 2.714, 23.545], [9.851, 6.204, 22.07], [8.56, 8.511, 15.125], [9.584, 4.33, 18.133], [4.264, 6.142, 19.945], [9.847, 9.707, 22.074], [7.182, 0.951, 23.174], [7.027, 6.361, 19.808], [6.04, 6.204, 23.593], [4.601, 6.207, 22.065], [9.547, 6.42, 19.664], [0.463, 4.455, 21.785], [1.427, 6.535, 16.14], [9.605, 9.773, 19.939], [1.938, 4.458, 23.172], [4.596, 9.708, 22.072], [6.036, 9.704, 23.6], [3.184, 0.965, 21.59], [10.63, 7.755, 15.191], [0.669, 2.221, 14.989], [0.382, 8.06, 13.236], [7.346, 6.786, 15.667], [6.737, 10.188, 16.395], [10.687, 4.936, 14.383], [2.82, 3.834, 11.883], [7.448, 6.352, 13.705], [10.747, 0.843, 15.997], [1.101, 7.931, 18.275], [1.623, 4.746, 15.514], [9.843, 3.218, 13.917], [4.566, 4.325, 16.001], [10.811, 2.905, 18.419], [5.381, 8.101, 13.327], [8.208, 3.183, 15.005], [4.763, 0.885, 18.102], [8.895, 0.545, 15.52], [5.892, 8.054, 15.17], [9.342, 6.624, 16.549], [4.236, 7.881, 18.019], [3.23, 4.357, 14.882]]}, "run_times": ["melt and quench of 2 cells with the learned potential PET-MAD, 64 runs (166 atoms): 2,154 to 4,766 s each on 4 vCPUs (AMD EPYC, Intel Xeon).", "r²SCAN relaxation, 128 runs (166 atoms): 99 to 749 s each on 16 vCPUs (AMD EPYC, Intel Xeon).", "HSE06 single point, 4 runs (166 atoms): 464 to 892 s each on 16 vCPUs (AMD EPYC, Intel Xeon)."]}